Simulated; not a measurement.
{"property": "XPS core-level shifts at a defect", "host": "SiGe, ordered as zinc blende (the real alloy is random)", "formula": "SiGe", "space_group": "F-43m", "defect": "Sb on a site of Si next to an interstitial O", "symbol": "Sb_Si–O_i(-1)", "charge": -1, "series": ["Core-level shifts of O in SiGe, ordered as zinc blende (the real alloy is random)", "Core-level shifts of Sb in SiGe, ordered as zinc blende (the real alloy is random)", "Core-level shifts of the host's atoms around a guest on a site of Si next to an interstitial O in SiGe, ordered as zinc blende (the real alloy is random)"], "method": "Every value is calculated by DFT, and not measured, in the plane-wave PAW program VASP 6.6.1. The cell has 216 sites, on a lattice from r²SCAN in our DFT code, with one mean-value k-point, a cutoff of 410 eV, a finer grid for the density than usual and the PAW files Ge_GW, O, Sb_d_GW and Si_GW. The Ge that gets a hole has Ge_d_GW instead, whose d shell is in the valence, both with the hole and without, but not in the relaxation or the table of atoms. The start is the lowest state of this charge in an earlier search of many sites, shapes and spins, in r²SCAN and HSE06. Its relaxation is in the meta-GGA r²SCAN, as a closed shell. That state's bonds, charges and core levels are used to choose at most three atoms, within 5.5 Å of the defect. On that structure, r²SCAN, the screened hybrid HSE06 and the GGA PBEsol give each one's binding energy as the difference of two total energies (ΔSCF), without and with a whole core hole. Its electron leaves the cell, the valence electrons relax, and the atoms and the other core electrons are held. The hole has no spin, and there is no spin–orbit coupling. Such an energy holds a constant of the PAW file, so only its shift is given, from a reference in the same supercell. Our own code aligns each cell with the perfect one by its far atoms' core levels, and takes out the potential of a charged defect's images, as Kumagai and Oba's point charges (Phys. Rev. B 89, 195205) in the crystal's calculated static permittivity. Bader charges are from critic2, with the smooth valence density summed in the whole density's basins, so they can differ from all-electron ones. The warm-ups start from neutral atoms' density, which in a charged cell draws a harmless warning from VASP's mixer (BRMIX).", "definitions": "A positive shift is to a higher binding energy. It's that between two peaks of one sample, with one Fermi level, in the limit of few defects. A defect that moves the Fermi level also moves all the peaks together, which isn't counted. A charged defect's own potential is counted, with no screening by free carriers or by a nearby defect of the other sign. The initial-state part is from the Kohn–Sham core level in the ground state, and the screening part is the rest, which is negative where the electrons screen the hole better than at the reference. The final state is the one that an SCF with a closed shell reached, and there are no satellites, widths or intensities. Few atoms lie beside a dilute defect, so a shift doesn't show that its peak could be seen. A small v is a vacancy.", "lab_check": "This method missed its lab check, whose mark was a mean miss of 25%. On 36 shifts of a host's atom with one or two known bonds changed, r²SCAN's mean miss was 0.63 eV, or 56% of the measured shifts' mean size (59% in HSE06 and 52% in PBEsol). Of the 34 that were measured at 0.3 eV or more, it gave 33 the right sign and 1 almost no shift, but it gave the smaller shift of Si–H in silicon the wrong sign. All are lines of O, C, Si, Ge or As, so no metal's line was checked, and none was measured at a lone defect in a bulk crystal. They are of the same bond at a surface, at an interface or in a film, where its strain, screening and charge differ. Our shift was too large in 13 of the 14 where our defect was charged (mostly O–H), and too small in 15 of the 22 where it was neutral. On 6 shifts between two forms of a guest, mostly in heavily doped or implanted samples, r²SCAN's mean miss was 2.55 eV (89%), with every sign right. Most of that miss is from two shifts in SiO₂ between forms of opposite charge, which it made about 2.5 times too large.", "known_error": "In our tests in r²SCAN, a cell about twice as large moved 35 shifts at 16 charged defects by a mean 0.02 eV (1.5% of their mean size) and at most 0.08, and 12 shifts at 6 neutral ones by a mean 0.04 eV (6%) and at most 0.15, at a deep defect in silicon. A cutoff of 600 eV with harder PAW files for the light elements moved 20 shifts by a mean 0.01 eV (0.7%). Like atoms' core levels in the perfect cells differ by up to 0.04 eV, and mostly by under 0.01, so a shift of under 0.1 eV means little. Searching 61 defects again, with three times the random moves, found a lower state at 7 of their 183 stable charges (4%).", "notes": ["With one k-point, atoms that should be alike beside a deep defect in silicon can differ in their places and shifts, and the most shifted of them is the one given. This host's narrow gap probably gives it the same error."], "lines": [{"line": "O 1s", "atom": "O1", "which": "the defect's own O", "neighbours_in_r²SCAN": "2 Si at 1.75 to 1.76 Å", "against": "the line of O_i(0) in the same crystal", "shift_eV": {"r²SCAN": -1.0, "HSE06": -1.03, "PBEsol": -0.85}, "agreement_between_methods": "The three methods agree on the sign. They span 0.18 eV, or 19% of their mean size.", "parts_in_r²SCAN_eV": {"initial_state": -0.63, "screening": -0.37}, "alignment_and_images_included_in_r²SCAN_eV": -0.15, "reference_sites_in_r²SCAN": [{"neighbours": "1 Si at 1.61 Å and 1 Ge at 1.80 Å"}]}, {"line": "Sb 3d", "atom": "Sb2", "which": "the defect's own Sb", "neighbours_in_r²SCAN": "4 Ge at 2.59 to 2.63 Å and 1 O at 2.63 Å", "against": "the line of Sb_Si(+1) in the same crystal", "shift_eV": {"r²SCAN": -0.68, "HSE06": -0.69, "PBEsol": -0.65}, "agreement_between_methods": "The three methods agree on the sign. They span 0.04 eV, or 6% of their mean size.", "parts_in_r²SCAN_eV": {"initial_state": -0.67, "screening": -0.01}, "alignment_and_images_included_in_r²SCAN_eV": -0.35, "reference_sites_in_r²SCAN": [{"neighbours": "4 Ge at 2.61 Å"}]}, {"line": "Ge 2p", "atom": "Ge8", "which": "the Ge whose bonds the defect changes most, or one of several such, which is on or near a site of its own, 2.6 Å from the nearest part of the defect", "neighbours_in_r²SCAN": "3 Si at 2.37 to 2.39 Å, 1 Sb at 2.63 Å and 1 O at 2.93 Å", "against": "the line of Ge in the perfect crystal", "shift_eV": {"r²SCAN": -0.2, "HSE06": -0.2, "PBEsol": -0.19}, "agreement_between_methods": "The three methods agree on the sign. They span 0.01 eV, or 5% of their mean size.", "parts_in_r²SCAN_eV": {"initial_state": -0.15, "screening": -0.05}, "alignment_and_images_included_in_r²SCAN_eV": -0.14, "reference_sites_in_r²SCAN": [{"neighbours": "4 Si at 2.40 Å", "Bader_charge_e": -0.35}]}], "structure_in_r²SCAN": {"shape": "One O lies between the sites, with 2 Si at 1.75 to 1.76 Å. One Sb lies on a 4-fold site of Si, with 4 Ge at 2.59 to 2.63 Å and 1 O at 2.63 Å. Those two atoms are 2.63 Å apart.", "largest_force_eV_per_Å": 0.03, "triplet_above_the_closed_shell_at_this_structure_and_k_point_eV": 1.0, "nearest_and_most_shifted_atoms": {"columns": "atom, x, y and z (Å from the defect's middle), and initial-state shift (eV; Ge 2p, O 1s, Sb 3d and Si 2p) from its own site in the perfect crystal, or for one of the defect's own atoms from its reference. The initial-state shifts of Ge are rough here, with the d shell frozen, which has moved them by up to 0.6 eV, or more than their size", "rows": ["O1 -0.700 -0.870 0.698 -0.63", "Sb2 0.700 0.870 -0.697 -0.67", "Si3 0.328 -1.740 1.816 -0.16", "Si4 -1.821 -1.741 -0.335 -0.16", "Ge5 2.177 2.395 -2.182 -0.07", "Ge6 -0.841 2.336 0.836 +0.06", "Ge7 -0.833 -0.635 -2.212 -0.19", "Ge8 2.213 -0.640 0.835 -0.20", "Si9 -2.170 0.841 2.168 -0.33", "Ge10 -0.738 -3.593 0.733 -0.82", "Ge11 -3.569 -0.516 0.747 -0.51", "Ge12 -0.749 -0.516 3.569 -0.50", "Si13 3.471 0.856 -3.476 -0.07", "Si14 3.485 3.680 -0.662 -0.08", "Si15 0.653 3.677 -3.490 -0.08", "Si16 3.487 -1.957 -0.679 -0.15", "Ge17 1.912 -3.161 3.366 -0.62", "Ge18 -3.371 -3.160 -1.918 -0.66", "Si19 -2.159 -4.811 2.151 -0.32", "Ge20 -3.519 2.271 3.517 -0.33"]}, "references": {"O_i(0)": "One O lies between the sites, with 1 Si at 1.61 Å and 1 Ge at 1.80 Å. Of the host's other atoms, these have drawn apart: Ge–Si from 2.40 to 3.29 Å.", "Sb_Si(+1)": "One Sb lies on a 4-fold site of Si, with 4 Ge at 2.61 Å."}, "primitive_cell_Å": ["2.7734 -2.7734 0.0000", "-2.7734 0.0000 -2.7734", "2.7734 2.7734 0.0000"], "supercell_matrix": [[3, 6, 3], [3, 0, 3], [3, 0, -3]], "nearest_image_Å": 16.6}, "run_times": ["r²SCAN relaxation in VASP, with core levels and a triplet's single point, 3 runs (216 to 217 atoms): 931 to 3,457 s each on 16 vCPUs (AMD EPYC).", "r²SCAN relaxation of the perfect cell in VASP, with core levels (216 atoms): 697 s on 16 vCPUs (AMD EPYC).", "r²SCAN single point in VASP, and its Bader charges in critic2, 4 runs (216 to 217 atoms): 859 to 1,394 s each on 16 vCPUs (AMD EPYC, Intel Xeon).", "r²SCAN single points without a core hole and with each, in VASP, from a semilocal warm-up, 5 runs (216 to 217 atoms): 925 to 2,207 s each on 16 vCPUs (AMD EPYC, Intel Xeon).", "HSE06 single point without a core hole, in VASP, from a semilocal warm-up, 6 runs (216 to 217 atoms): 1,631 to 3,950 s each on 16 vCPUs (AMD EPYC, Intel Xeon).", "HSE06 single point with a core hole, in VASP, from a semilocal warm-up, 6 runs (216 to 217 atoms): 1,538 to 3,635 s each on 16 vCPUs (AMD EPYC, Intel Xeon).", "PBEsol single points without a core hole and with each, in VASP, from a semilocal warm-up, 5 runs (216 to 217 atoms): 280 to 1,870 s each on 16 vCPUs (AMD EPYC, Intel Xeon).", "PBEsol single point without a core hole, in VASP, from a semilocal warm-up (216 atoms): 227 s on 16 vCPUs (Intel Xeon)."]}